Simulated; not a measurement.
{"formula": "C30H24MnN4O8", "space_group": "P-1", "property": "refractive index and optical absorption", "method": {"name": "r²SCAN+rVV10 by independent particles, moved to HSE06's gap, without excitons, local fields, phonons or spin–orbit coupling", "program": "dft", "known_error": "We have no test on magnets, and in our tests on 54 other crystals with direct gaps over 1.2 eV, it missed the refractive index measured below the gap by 3% on average."}, "notes": ["The onsets share the error of HSE06's gap. In our tests on eight chalcogenides of divalent manganese, HSE06 missed the measured gap by 0.3 eV on average, and was about 1 eV too narrow in the one oxide.", "Coordinates of k are in the reciprocal axes of the conventional cell.", "The remaining notes are on the crystal's structure and ground state.", "Without a U, the gap in r²SCAN+rVV10 of a compound with moments on an open d shell can be several times too narrow.", "r²SCAN+rVV10 can choose the wrong magnetic order, or give one to a crystal that really has none."], "caution": "Some of these results are doubtful; see the notes after them.", "structure": {"cell": {"a": 8.346, "b": 9.585, "c": 9.482, "alpha": 105.57, "beta": 103.68, "gamma": 109.32}, "sites": [["N", "2i", 0.0108, 0.816, 0.8056], ["N", "2i", 0.1848, 0.9235, 0.4687], ["H", "2i", 0.0654, 0.7341, 0.1712], ["H", "2i", 0.0669, 0.9209, 0.4016], ["H", "2i", 0.1683, 0.158, 0.3652], ["H", "2i", 0.1866, 0.1765, 0.8526], ["H", "2i", 0.1869, 0.3747, 0.5834], ["H", "2i", 0.1963, 0.5548, 0.7538], ["H", "2i", 0.192, 0.7727, 0.9575], ["H", "2i", 0.1742, 0.5304, 0.0667], ["H", "2i", 0.2851, 0.237, 0.0362], ["H", "2i", 0.412, 0.493, 0.2445], ["H", "2i", 0.4474, 0.085, 0.8487], ["H", "2i", 0.4602, 0.3438, 0.4723], ["Mn", "1a", 0, 0, 0], ["C", "2i", 0.0019, 0.5654, 0.5636], ["C", "2i", 0.0916, 0.2266, 0.3438], ["C", "2i", 0.101, 0.3495, 0.4663], ["C", "2i", 0.1093, 0.6113, 0.7198], ["C", "2i", 0.1094, 0.735, 0.8355], ["C", "2i", 0.1701, 0.7172, 0.248], ["C", "2i", 0.2322, 0.6051, 0.1906], ["C", "2i", 0.2491, 0.0207, 0.6229], ["C", "2i", 0.2453, 0.8121, 0.4082], ["C", "2i", 0.3671, 0.5835, 0.2907], ["C", "2i", 0.382, 0.7928, 0.511], ["C", "2i", 0.3935, 0.0066, 0.7263], ["C", "2i", 0.4055, 0.1272, 0.2118], ["C", "2i", 0.4395, 0.6755, 0.4488], ["C", "2i", 0.454, 0.8941, 0.6736], ["O", "2i", 0.167, 0.204, 0.9533], ["O", "2i", 0.1783, 0.1139, 0.6663], ["O", "2i", 0.2459, 0.0177, 0.1559], ["O", "2i", 0.4584, 0.2503, 0.1819]], "relaxed_in": "r²SCAN+rVV10", "starting_structure": "a measured one from the Crystallography Open Database"}, "values": {"refractive_index_at_long_wavelengths": 1.78, "electronic_permittivity": 3.18, "refractive_index_at_589_nm": 1.84, "refractive_index_at_589_nm_by_polarisation": {"at 53° from c": 1.54, "at 51° from c": 1.89, "at 45° from b": 2.05}, "birefringence_at_long_wavelengths": 0.452, "birefringence_at_589_nm": 0.512, "abbe_number": null, "onset_of_direct_absorption_at_1_per_μm_eV": 2.59, "onset_above_band_gap_eV": 0.08, "onset_of_direct_absorption_at_10_per_μm_eV": 4.82, "direct_absorption_at_589_nm_per_μm": 0, "efficiency_of_an_ideal_solar_cell_0.5_μm_thick_by_direct_absorption_percent": 4.2}, "ground_state": {"method": "r²SCAN+rVV10", "program": "dft", "energy_above_hull_meV_per_atom": 171, "magnetic_order": "ferromagnetic", "kind_of_order_is_decided_in_this_method": false}, "notes_on_the_results": {"notes": ["Every transition is moved up by 1.56 eV, which makes the least direct gap 2.58 eV, as in HSE06. The band gap in HSE06 is 2.51 eV, and without a phonon or the flip of a spin nothing is absorbed between the two.", "The transition across r²SCAN+rVV10's least direct gap, at the zone-boundary point k = (0.5, 0, 0), is weak: its Kane energy 2|p|²/m is 0.02 eV, as a mean over polarisations. The first transition at that point whose mean Kane energy is 1 eV or more lies 2.30 eV higher.", "Some polarisation reaches 1 per μm at 2.58 eV, but from 3.83 to 4.24 eV none does, and only at 4.52 eV do they all. The first polarisation lies at 29° from a and the last at 37° from c, 87° apart. In between, the strongest absorption falls back to 0.00 per μm, at 3.68 eV.", "Up to 10 eV, the mean ε₂, smoothed, has 5 peaks, of which the lowest in energy and the most prominent are 0.29 at 3.1 eV, 4.9 at 5.3 eV, 4.7 at 6.4 eV and 1.6 at 8.6 eV.", "The mean index rises by 0.0770 from 656 to 486 nm, for an Abbe number of 10.9, which doesn't count, since the crystal absorbs at or near those wavelengths.", "Sunlight (AM1.5G) offers 6.1 mA/cm² above the band gap of 2.51 eV, of which a film 500 nm thick on a mirror, with no reflection at its front, absorbs 2.1 by direct transitions. With only the radiative loss of a perfect absorber with that gap, a film's efficiency would be 4.2%. That is as uncertain as the absorption near the edge.", "The shift exceeds the gap that it corrects, so the strength of the absorption near the edge is uncertain. Where that absorption is strong, the index is uncertain too, even at long wavelengths. In a magnet one shift for all transitions is crude, and those within an ion's own shell, which colour many such crystals, are missing. Local fields would lower the index and the absorption most for light polarised perpendicular to its chains.", "A weaker band lies below the main absorption, and the onset at 1 per μm may be either's.", "The remaining notes are on the crystal's structure and ground state.", "Its volume ends 5% smaller than in the measured structure from which it began. The calculation leaves out thermal and zero-point expansion.", "The magnetic order is undecided, since the lowest states are too close to rank with confidence. The spins lie 8.3 Å or more apart and hardly couple, so they would be paramagnetic at all but the lowest temperatures."]}, "run_times": {"this_property": ["HSE06 single point with band energies (67 atoms, 18 k-points, bands at 9 k-points, spin-polarised): 1.8 min on 32 vCPUs (AMD EPYC).", "r²SCAN+rVV10 single point with independent-particle optics, 2 runs (67 atoms, 80 k-points, spin-polarised): 3.2 min (1 k-point for the optics, 85 empty bands) and 59 min (163 empty bands) on 16 vCPUs (AMD EPYC).", "Together these used 18 vCPU-hours."]}}